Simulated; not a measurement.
{"formula": "K2Na2HgP2", "space_group": "R-3m", "property": "relaxed structure and formation energy", "method": {"name": "r²SCAN+rVV10", "program": "our DFT code"}, "notes": ["A learned potential took the relaxation's first steps, and DFT finished it. No distortion of lower symmetry was looked for, except any that an order of spins or orbitals brings, so the crystal may be unstable against one.", "The values with spin–orbit coupling rest on a further run, with no atom moved. All the others leave it out. In our tests on six compounds, our DFT code and VASP differed by 0.01 eV per atom on average in the coupling's effect on the formation energy.", "The hull is built from a list of measured and predicted phases of these elements, in the same method. Most of those were relaxed by a learned potential and then loosely by DFT, which in a few left the potential's cell as it was.", "Our list of phases has no other structure of this formula, so none was compared.", "The gap in r²SCAN+rVV10 is typically 20 to 30% too narrow, by our tests."], "values": {"formation_energy_eV_per_atom": -0.44, "energy_above_hull_meV_per_atom": 26, "cohesive_energy_eV_per_atom": 2.15, "band_gap_eV": 1.3, "gap_is_direct": true, "least_direct_gap_eV": 1.3, "density_g_per_cm3": 3.0, "volume_Å3_per_atom": 30.53, "magnetic_order": "none", "formation_energy_with_spin_orbit_eV_per_atom": -0.452, "band_gap_with_spin_orbit_eV": 1.25, "least_direct_gap_with_spin_orbit_eV": 1.28, "dimensions_of_bonding": 3, "is_polar": false, "nearest_neighbours_Å": {"Hg–P": 2.38, "Na–P": 3.08, "K–P": 3.21}, "neighbours": {"K": "4 P (3 at 3.21 and 1 at 3.29 Å) [KP₄ tetrahedron]", "Na": "3 P at 3.08 Å [NaP₃, with angles of 114°]", "Hg": "2 P at 2.38 Å (180° apart)", "P": "1 Hg at 2.38 Å, 3 Na at 3.08 Å and 4 K (3 at 3.21 and 1 at 3.29 Å) [PHgNa₃K₄ cube]"}, "shortest_distances_of_other_pairs_Å": {"Na–Hg": 3.41, "K–Na": 3.54, "K–K": 3.67}, "lowest_mixture_of_other_formulas": [{"formula": "K4HgP2", "space_group": "R-3m", "share_of_atoms": 0.5, "formation_energy_eV_per_atom": -0.481, "structure_is_from": "the Materials Project"}, {"formula": "Na4HgP2", "space_group": "R-3m", "share_of_atoms": 0.5, "formation_energy_eV_per_atom": -0.45, "structure_is_from": "the Materials Project"}], "energy_above_that_mixture_meV_per_atom": 26}, "structure": {"cell": {"a": 5.176, "c": 27.637}, "sites": [["K", "6c", 0, 0, 0.2051], ["Na", "6c", 0, 0, 0.3926], ["Hg", "3a", 0, 0, 0], ["P", "6c", 0, 0, 0.086]], "relaxed_in": "r²SCAN+rVV10", "before_relaxation": {"source": "a calculated one, made by putting other elements into a structure from the Materials Project or the Crystallography Open Database and relaxing it with the learned potential PET-OMat", "space_group": "R-3m", "cell": {"a": 5.25, "c": 27.947}, "sites": [["K", "6c", 0, 0, 0.2067], ["Na", "6c", 0, 0, 0.3938], ["Hg", "3a", 0, 0, 0], ["P", "6c", 0, 0, 0.0862]]}}, "notes_on_the_results": {"notes": ["Through its 3 P, Na shares corners with 6 Na (Na–P–Na 114°). That count leaves out K and Hg.", "The formation energy is relative to bcc K, bcc Na, solid Hg and black P (measured enthalpies usually start from red P or else from white P, which lies higher).", "No moments survive from a start with parallel spins.", "The band gap is direct, at Γ."], "on_the_method": {"known_error": "On compounds with a large volume per atom in our tests, it missed measured formation enthalpies by 0.06 eV per atom and volumes by 1.7% on average. Its competing phases and elements may have used any of our builds. Put on one zero, their energies agreed within 0.13 meV per atom in nine of ten, but about one magnetic run in fifty ended in another state."}}, "run_times": {"relaxation_and_ground_state": ["The learned potential PET-MAD, first guess at the structure, which DFT may not use (7 atoms): 13 s on 4 vCPUs (AMD EPYC).", "Our DFT code, r²SCAN+rVV10 single point, 3 runs (7 atoms): from 7 s (32 k-points) to 12 s (196 k-points) on 4 vCPUs (Intel Xeon), summing to 27 s.", "Our DFT code, r²SCAN+rVV10 relaxation (7 atoms, 49 k-points, 5 steps): 13 s on 4 vCPUs (Intel Xeon).", "Our DFT code, r²SCAN+rVV10 single point with band energies, 2 runs (7 atoms, 49 k-points): 9 s (bands at 35 k-points) and 9 s (bands at 8 k-points) on 4 vCPUs (Intel Xeon).", "Our DFT code, r²SCAN+rVV10+SOC single point with band energies (7 atoms, 32 k-points, bands at 9 k-points): 15 s on 4 vCPUs (Intel Xeon).", "Together these used 5.7 vCPU-minutes."]}}